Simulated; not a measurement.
{"formula": "Mn2CoSn", "space_group": "Imm2", "property": "pair of antisites", "of": {"defect": "Co and Mn on each other's sites", "charge": 0}, "method": {"name": "r²SCAN supercell, relaxed in a fixed cell", "program": "dft", "known_error": "It wasn't checked against measurement; in seven tests a larger cell changed it by up to 0.34 eV, and may change it by more where the two atoms aren't neighbours or leave their sites."}, "notes": ["Those differ slightly, which adds to the error of any difference between the runs, and can by itself fail a check.", "Two nearby atoms of unlike elements, from among Co, Mn and Sn, were exchanged in an antiferromagnetic supercell of 64 atoms that repeats every 10.8 Å, and all atoms were relaxed in the fixed cell.", "An element's sites are numbered in the order in which the structure lists them.", "The values leave out spin–orbit coupling.", "The remaining notes are on the crystal's structure and ground state.", "r²SCAN puts the magnetic metals Cr, Fe and Co too low in energy beside many of their compounds, so one that has been made can seem unstable, most of all where that element is among its competing phases. r²SCAN puts grey tin, the reference for Sn, about 0.1 eV per atom too far below white tin, the metal (against the real difference in Mehl et al., arXiv:2010.07168). So a metal's formation energy can be about 0.1 eV too high for each Sn atom, as our fit to measured intermetallics also finds, with a wide scatter. That changes its energy above the hull only where elemental Sn is a competing phase.", "r²SCAN can give a metal moments that are too large, or that the real one lacks, and can choose the wrong order.", "r²SCAN's large moments on Mn made several metals' volumes over 5% too large in our tests."], "caution": "The crystal's structure or ground state is in some doubt; see the notes after the results.", "values": {"energy_to_exchange_two_nearby_atoms_eV": 0.35}, "structure": {"cell": {"a": 3.53, "b": 4.175, "c": 8.188}, "sites": [["Mn", "2a", 0, 0, 0], ["Mn", "2b", 0, 0.5, 0.2531], ["Co", "2a", 0, 0, 0.515], ["Sn", "2b", 0, 0.5, 0.7606]], "relaxed_in": "r²SCAN", "starting_structure": "a calculated one from the Materials Project"}, "ground_state": {"method": "r²SCAN", "program": "dft", "energy_above_hull_meV_per_atom": 142, "magnetic_order": "antiferromagnetic"}, "notes_on_the_results": {"notes": ["The cheapest pair is Co–Mn2 (2.63 Å), whose exchange takes 0.35 eV.", "The mean distance to the atoms that were nearest to each site goes from 2.75 to 2.76 Å with Mn on Co's site (5 Mn, 1 Co and 4 Sn, which end at 2.47 to 2.85 Å) and from 2.74 to 2.68 Å with Co on Mn2's site (5 Mn, 1 Co and 4 Sn, which end at 2.47 to 2.83 Å).", "The exchanged atoms' moments: Mn −3.4 μB, against −3.6 on its own site; Co −1.5 μB, against −1.8 on its own site. Each is counted in a sphere whose size follows the atom's shortest bond, so part of a change can come from that. It has a net moment of 0.63 μB.", "A learned potential (PET-OMat) gave DFT its first guesses, and found no other low minimum by pushing the atoms around this pair, leaving aside any in which it goes back. Also relaxed: Co–Mn2 (2.99 Å), 0.11 eV higher; Co–Mn1 (2.74 Å), 0.24 eV higher; Mn1–Sn (2.77 Å), 0.37 eV higher; Co–Sn (2.73 Å), 0.38 eV higher; Mn1–Sn (2.86 Å) from a pushed guess, 0.49 eV higher; Mn1–Sn (2.86 Å) from its first guess, 0.52 eV higher; Mn2–Sn (2.73 Å), 0.72 eV higher; Co–Sn (2.90 Å), 0.82 eV higher. Part of that comparison is only on the relaxation's coarser k-points.", "The remaining notes are on the crystal's structure and ground state.", "The crystal's relaxation began in space group F-43m with 4 atoms in the primitive cell, and didn't keep that symmetry.", "Against the structure on which the magnetic orders were first compared, the lowest one's relaxation strains the crystal by up to 26.4% and shifts atoms by up to 0.05 Å."]}, "run_times": {"this_property": ["The learned potential PET-OMat, relaxations of a supercell with an antisite pair (64 atoms, 8 defect positions): 64 s on 16 vCPUs (Intel Xeon).", "r²SCAN relaxation in a fixed cell, 12 runs (64 atoms, 16 k-points, spin-polarised): from 2.4 min (4 steps) to 8.4 min (9 steps) on 16 vCPUs (AMD EPYC), summing to 54 min.", "r²SCAN single point, 12 runs (spin-polarised): from 22 s (8 atoms, 1,152 k-points) to 8.7 min (64 atoms, 144 k-points) on 16 vCPUs (AMD EPYC), summing to 34 min.", "r²SCAN single point (8 atoms, 128 k-points, spin-polarised): 14 s on 4 vCPUs (AMD EPYC).", "r²SCAN single point (64 atoms, 144 k-points, spin-polarised): 7.5 min on 32 vCPUs (AMD EPYC).", "r²SCAN single point, with its SCF unconverged, 2 runs (64 atoms, 16 k-points, spin-polarised): 30 to 38 min each on 16 vCPUs (AMD EPYC).", "r²SCAN single point, 2 runs (64 atoms, 16 k-points, spin-polarised): 16 to 45 min each on 32 vCPUs.", "r²SCAN relaxation in a fixed cell (64 atoms, 16 k-points, spin-polarised, 6 steps): 42 min on 16 vCPUs (AMD EPYC).", "Together these used 90 vCPU-hours.", "Its runs, timed or not, include those on the perfect crystal."]}}